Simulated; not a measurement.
{"formula": "WO3", "space_group": "P-42_1m", "property": "Seebeck coefficient against doping and temperature", "of": {"carriers": "holes"}, "method": {"name": "Boltzmann equation at a constant relaxation time, on HSE06's bands with spin–orbit coupling, as our own script fitted them to its levels and r²SCAN's", "program": "The DFT code and BoltzTraP2 26.3.1"}, "notes": ["BoltzTraP2 interpolated the bands from 184 k-points that symmetry leaves distinct, and misses further points near the edges by about 1 meV.", "Each mass is that of one parabolic band with as many holes and the same conductivity or Seebeck coefficient.", "While one sign of carrier conducts, the coefficient depends on how the relaxation time changes with energy, and not on its length. The second set of values has scattering in proportion to the density of states, which in doped crystals missed measurements by more, nearly always falling short, and sometimes had the wrong sign.", "Doping only moves the Fermi level in the static crystal's bands, which is crude at 10²¹ per cm³. Phonon drag and polarons are left out, and whether the crystal can be so doped or so heated isn't calculated.", "The remaining notes are on the crystal's structure and ground state.", "The gap in r²SCAN is typically 20 to 30% too narrow, by our tests."], "caution": "Some of these results are doubtful; see the notes after them.", "structure": {"cell": {"a": 7.563, "c": 3.901}, "sites": [["W", "4e", 0.2309, 0.7309, 0.0599], ["O", "4e", 0.2437, 0.7437, 0.5093], ["O", "8f", 0.0057, 0.2509, 0.005]], "relaxed_in": "r²SCAN", "starting_structure": "a calculated one from the Materials Project"}, "values": {"net_doping_per_cm3": [1e+18, 1e+19, 1e+20, 1e+21], "seebeck_coefficient_microvolt_per_K": {"300 K": [662, 463, 265, 79], "600 K": [734, 536, 339, 155], "900 K": [793, 594, 397, 210]}, "seebeck_coefficient_with_scattering_by_density_of_states_microvolt_per_K": {"300 K": [655, 456, 259, 66], "600 K": [705, 507, 308, 107], "900 K": [741, 543, 345, 150]}, "seebeck_coefficient_by_axis_microvolt_per_K": {"a": {"300 K": [662, 463, 265, 77], "600 K": [727, 529, 331, 142], "900 K": [776, 578, 381, 191]}, "c": {"300 K": [1047, 866, 702, 528], "600 K": [1054, 856, 652, 396], "900 K": [988, 790, 588, 363]}}, "conductivity_over_relaxation_time_1e18_per_ohm_m_s": {"300 K": [0.018, 0.18, 1.8, 18], "600 K": [0.017, 0.17, 1.7, 17], "900 K": [0.017, 0.17, 1.7, 16]}, "conductivity_over_relaxation_time_by_axis_1e18_per_ohm_m_s": {"a": {"300 K": [0.026, 0.27, 2.6, 26], "600 K": [0.025, 0.25, 2.5, 24], "900 K": [0.023, 0.23, 2.3, 22]}, "c": {"300 K": [4e-05, 0.00041, 0.0044, 0.22], "600 K": [0.0012, 0.012, 0.13, 2.6], "900 K": [0.0038, 0.038, 0.4, 5.4]}}, "fermi_level_below_the_valence_band_top_eV": {"300 K": [-0.14, -0.08, -0.02, 0.09], "600 K": [-0.33, -0.21, -0.09, 0.07], "900 K": [-0.54, -0.36, -0.17, 0.03]}, "conductivity_mass_in_electron_masses": {"300 K": [1.6, 1.6, 1.6, 1.6], "600 K": [1.6, 1.6, 1.6, 1.7], "900 K": [1.7, 1.7, 1.7, 1.7]}, "seebeck_mass_in_electron_masses": {"300 K": [3.7, 3.7, 3.6, 2.7], "600 K": [3.2, 3.2, 3.2, 3.2], "900 K": [3.4, 3.4, 3.4, 3.5]}, "highest_power_factor_over_relaxation_time_1e10_W_per_m_K2_s": {"300 K": 16, "600 K": 40, "900 K": 72}, "doping_at_that_power_factor_per_cm3": {"300 K": 3e+20, "600 K": 1e+21, "900 K": 1e+21}, "seebeck_coefficient_at_that_power_factor_microvolt_per_K": {"300 K": 164, "600 K": 155, "900 K": 210}, "gap_of_these_bands_eV": 2.43}, "ground_state": {"method": "r²SCAN", "program": "dft", "energy_above_hull_meV_per_atom": 0, "magnetic_order": "none"}, "notes_on_the_results": {"notes": ["The bands are r²SCAN's, corrected by a fit to HSE06's own levels at 39 k-points. Near the edges the fit misses a point that is left out of it by about 2 meV, on average.", "The bands have a gap of 2.43 eV, against a gap of 1.56 eV in r²SCAN with spin–orbit coupling.", "Within 0.3 eV of their top, the valence bands have maxima at Z (one valley), at Z (one valley, 0.19 eV lower), at Z (one valley, shared by 2 bands, 0.21 eV lower) and at Z (one valley, 0.23 eV lower). Valleys with a barrier of under 15 meV between them count as one.", "The values without an axis are for grains of all orientations side by side. It can conduct under 5% as well along c as it does at best, so the coefficient there is of little use.", "The highest power factor is sought among the dopings of 10¹⁷ to 10²¹ per cm³ that give the coefficient the carriers' own sign, and leave the Fermi level within 0.5 eV of the gap. At 600 and 900 K it is still rising at one of those limits."], "on_the_method": {"known_error": "In our only tests with gaps over 1 eV in r²SCAN, on three oxides and TiCoSb, whose gaps reach 2.2 eV, it fell short of all 14 measured coefficients, typically by a third."}}, "run_times": {"this_property": ["r²SCAN+SOC single point with band energies, 4 runs (16 atoms, 54 k-points): from 13 s (bands at 9 k-points) to 38 s (bands at 95 k-points) on 16 vCPUs (AMD EPYC), summing to 1.8 min.", "Gaussian-process model of a hybrid's correction to the bands, 3 runs: 1 to 2 s each on 4 vCPUs (AMD EPYC), summing to 5 s.", "HSE06+SOC single point with band energies, 4 runs (16 atoms, 45 k-points, light settings): from 87 s to 2.4 min (both of those: bands at 9 k-points) on 32 vCPUs (AMD EPYC), summing to 7.5 min.", "BoltzTraP2, band interpolation and Boltzmann transport (16 atoms, 34 bands, 184 irreducible k-points): 5 s on 4 vCPUs (AMD EPYC).", "BoltzTraP2, band interpolation and search for valleys (16 atoms, 34 bands, 184 irreducible k-points): 2 s on 4 vCPUs (AMD EPYC).", "Together these used 4.5 vCPU-hours."]}}